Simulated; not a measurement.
{"formula": "Ba3OsN3", "space_group": "P6_3/m", "property": "orbital make-up of the electronic states", "method": {"name": "r²SCAN, with Löwdin's projections of the states", "program": "our DFT code", "known_error": "In our tests on 61 crystals, our DFT code and VASP agreed within 0.05 eV on a centre and 1 point on a share nine times in ten, but another choice of orbitals often changes a share by 10 to 60% of itself, and typically moves a centre by 0.1 eV, or by 0.3 for an early metal's d and 0.7 for a metal's p."}, "notes": ["Our DFT code projects the states on free atoms' orbitals, made orthogonal by Löwdin's method, and our own script averages over energy, so counts and shares are approximate.", "A shell's centre is the mean energy of the middle 80% of its filled states, over all its element's atoms, and its marks are the means around their 10% and 90% points. Its count includes its share of the bonds, so a formally empty shell has one too.", "What a shell has below the lowest energy that is counted, as in the 2s bands of N, O and F, is left out, so its count can be short.", "Energies are from the valence-band top, and states are counted down to −12 eV, or −17 for Ba 5p. A shell may have gaps between its marks, so its centre is a mean and needn't be a level. Weight in a distant band can pull a mark far out, and the centre too.", "The shares of the highest filled and the lowest empty state are means over any states that are degenerate with them. Those within 0.3 eV can differ, since a flatter band nearby can outweigh that state.", "The rest of the states lies in shells that aren't named, such as most elements' outer s, or in no orbital, as between the atoms. Most metals' empty p shells aren't projected on, so their neighbours' counts and shares take in part of that weight.", "The empty d shell of Ba is projected on for the shares, and not for the counts.", "The d shell of Ba is wide enough to take in part of the neighbours' states, so its weight in the filled states can be too high.", "These states are calculated without spin–orbit coupling, which would split Ba 5p and Os 5d.", "The remaining notes are on the crystal's structure and ground state.", "The magnetic orders were compared without spin–orbit coupling, which is strong on Os, and can change which is lowest.", "r²SCAN can choose the wrong magnetic order, or give one to a crystal that really has none."], "caution": "The crystal's structure or ground state is in some doubt; see the notes after the results.", "values": {"filled_shells": {"Ba 5p": {"electrons_per_atom": 6.0, "centre_eV": -13.7, "lower_mark_eV": -14.7, "upper_mark_eV": -13.1}, "Os 5d": {"electrons_per_atom": 5.9, "centre_eV": -4.18, "lower_mark_eV": -5.8, "upper_mark_eV": -0.8}, "N 2p": {"electrons_per_atom": 4.3, "centre_eV": -3.68, "lower_mark_eV": -5.6, "upper_mark_eV": -1.9}}, "shares_within_0.3_eV_of_the_valence_band_top_percent": {"Ba 5d": 39, "N 2p": 27, "Os 5d": 21, "the rest": 12}, "shares_within_0.3_eV_of_the_conduction_band_bottom_percent": {"Ba 5d": 51, "Os 5d": 22, "N 2p": 16, "the rest": 11}, "shares_of_the_highest_filled_state_percent": {"N 2p": 48, "Os 5d": 37, "Ba 5d": 11, "the rest": 4}, "shares_of_the_lowest_empty_state_percent": {"Ba 5d": 66, "N 2p": 6, "Os 5d": 5, "the rest": 22}}, "structure": {"cell": {"a": 8.165, "c": 5.636}, "sites": [["Ba", "6h", 0.3631, 0.1015, 0.25], ["Os", "2c", "1/3", "2/3", 0.25], ["N", "6h", 0.1161, 0.6832, 0.25]], "relaxed_in": "r²SCAN", "starting_structure": "a calculated one from the Materials Project"}, "ground_state": {"method": "r²SCAN", "program": "our DFT code", "energy_above_hull_meV_per_atom": 0, "magnetic_order": "antiferromagnetic"}, "notes_on_the_results": {"notes": ["The highest energy at which Ba 5p holds most of the states is −12.93 eV, and the next band begins 6.85 eV above that.", "The remaining notes are on the crystal's structure and ground state.", "Without a U, the gap in r²SCAN of a compound with moments on an open d shell can be several times too narrow."]}, "run_times": {"this_property": ["Our DFT code, r²SCAN single point with density of states, 2 runs (14 atoms, 80 k-points, 640-point k-mesh for the density of states, spin-polarised): 87 s to 2.2 min each on 16 vCPUs (Intel Xeon).", "Of these, the runs added for the analysis of the shells (methods run: r²SCAN) used 35 vCPU-minutes.", "Of these, the runs added for the analysis of the band edges (methods run: r²SCAN) used 23 vCPU-minutes.", "A calculation may also rest on runs that weren't added for it."]}}